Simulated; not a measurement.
{"formula": "YSc3O6", "space_group": "P2_1/m", "property": "doping limits", "method": {"name": "r²SCAN supercells of the charged native defects, at one k-point, corrected for their size, and set against HSE06's band edges", "program": "VASP 6.6.1, with our DFT code for the band edges and the permittivity, and pydefect 0.10.1 for the correction", "known_error": "Where two crystals' limits differed by 0.75 eV or more, the one with the lower value had reached the higher measured carrier density in 26 of 26 p-type pairs, mostly against three oxides, and 36 of 47 n-type ones, and in wide gaps the limits can be too hopeful by 0.7 eV or more."}, "notes": ["The limits are from vacancies of Y, Sc and O; interstitial Y, Sc and O; the antisites O on Y, O on Sc, Y on O and Sc on O. Of the sites of O, only three were calculated. Net charges are in brackets, with any spin. With its electrons paired, each is taken at its usual charges, or, if it has none, at growing charges of both signs, up to one that is too great for it, and beyond 4 only as far as its ions' full charges lead. Unpaired electrons are tried where one of those states has a level for them. A listed state needn't be the defect's stable one anywhere in the gap, and at a high charge may include carriers that the host traps beside it. The supercell has 80 atoms, and its images lie 10.2 Å apart. There, at one mean-value k-point, away from Γ, VASP relaxed 127 defect structures with PBEsol, and then, with r²SCAN, each defect's best at each charge that it held. A relaxation stops, often at its first step in the second functional, once it is predicted to gain under 4 meV more in the first or 8 meV in the second, and that gain is counted. One that runs out of steps may have up to 50 meV left. The size correction (after Kumagai and Oba) uses a static permittivity of 18 to 22 by axis.", "A limit is the Fermi level at which the first of these native defects costs nothing, and says nothing of whether a dopant dissolves or is shallow.", "The remaining notes are on the crystal's structure and ground state.", "The gap in r²SCAN is typically 20 to 30% too narrow, by our tests."], "caution": "Some of these results are doubtful; see the notes after them.", "values": {"host_band_gap_eV": 4.27, "p_type_limit_above_valence_band_eV": 0.84, "n_type_limit_below_conduction_band_eV": -0.88, "growth_for_these_limits": "the best for each doping"}, "structure": {"cell": {"a": 8.65, "b": 3.183, "c": 8.791, "beta": 108.04}, "sites": [["Y", "2e", 0.0567, 0.25, 0.1948], ["Sc", "2e", 0.1676, 0.25, 0.5907], ["Sc", "2e", 0.4519, 0.25, 0.3308], ["Sc", "2e", 0.677, 0.25, 0.0091], ["O", "2e", 0.1179, 0.25, 0.9559], ["O", "2e", 0.3975, 0.25, 0.5584], ["O", "2e", 0.465, 0.25, 0.102], ["O", "2e", 0.7219, 0.25, 0.7703], ["O", "2e", 0.7949, 0.25, 0.2573], ["O", "2e", 0.9243, 0.25, 0.5924]], "relaxed_in": "r²SCAN", "starting_structure": "a calculated one from the Alexandria database"}, "ground_state": {"method": "r²SCAN", "program": "our DFT code", "energy_above_hull_meV_per_atom": 42, "magnetic_order": "none"}, "notes_on_the_results": {"notes": ["Aligned by the mean electrostatic potential, HSE06's valence-band top lies 0.70 eV below r²SCAN's, and its conduction-band bottom 0.37 eV above r²SCAN's, whose gap is 3.20 eV with the supercell's settings. The chemical potentials are bounded by the crystal's competing phases, calculated in our DFT code with r²SCAN at 0 K, and by O₂ at 1000 K and 1 bar, with free energies from CODATA and the NIST-JANAF tables. Any lower form of its own formula is ignored. These energies put the crystal 42 meV per atom above its competing phases of other formulas, so it is taken as level with them, which narrows the chemical potentials' range or fixes them.", "p-type limit: 0.84 eV, counted from the valence-band top into the gap. With the Fermi level there, the O vacancy (2+) costs nothing. This is with chemical potentials, counted from the elements at 0 K, of −8.04 eV for Y, −7.99 eV for Sc and −1.10 eV for O, in equilibrium with O₂ gas at 1000 K and 1 bar, solid Sc₂O₃ from the Materials Project and solid Y₃ScO₆ (structure by analogy).", "In that growth, with the Fermi level at the valence-band top, the formation energies, in the order in which the donors would pin it, are −1.69 eV for the O vacancy (2+), −0.75 eV for Sc on O (5+), −0.25 eV for interstitial Sc (3+), 1.62 eV for Y on O (5+), 1.71 eV for Sc on O (4+, spin 1/2), 1.56 eV for interstitial Y (3+), 3.67 eV for Y on O (4+, spin 1/2), 1.61 eV for the O vacancy (+, spin 1/2), 5.21 eV for Sc on O (3+), 3.64 eV for interstitial Sc (2+, spin 1/2), 7.06 eV for Y on O (3+), 8.78 eV for Sc on O (2+, spin 1/2), 11.00 eV for Y on O (2+, spin 1/2), 5.76 eV for O on Sc (+), 13.43 eV for Sc on O (+) and 14.82 eV for Y on O (+, spin 1). Around the O vacancy (2+), its 4 nearest Sc (at first 2.05 to 2.23 Å away) move about 0.15 Å outwards.", "n-type limit: −0.88 eV, counted from the conduction-band bottom into the gap, and so inside the band. Only with the Fermi level there would the Y vacancy (3−) cost nothing. This is with chemical potentials, counted from the elements at 0 K, of −0.05 eV for Y, 0.00 eV for Sc and −6.43 eV for O, in equilibrium with elemental Sc, solid Sc₂O₃ from the Materials Project and solid Y₃ScO₆ (structure by analogy). The limit depends on how stable solid Y₃ScO₆ really is, for which only a predicted structure was used.", "In that growth, with the Fermi level at the conduction-band bottom, the formation energies, in the order in which the acceptors would pin it, are 2.64 eV for the Y vacancy (3−), 3.35 eV for the Sc vacancy (3−), 7.13 eV for O on Sc (5−), 8.33 eV for O on Y (5−), 4.00 eV for interstitial O (2−), 9.09 eV for O on Sc (4−, spin 1/2), 9.09 eV for O on Y (4−, spin 1/2), 5.62 eV for the Y vacancy (2−, spin 1/2), 10.83 eV for O on Y (3−), 11.19 eV for O on Sc (3−), 6.07 eV for Sc on O (−), 6.39 eV for interstitial O (−, spin 1/2), 13.12 eV for O on Y (2−, spin 1/2), 13.51 eV for O on Sc (2−, spin 1/2), 7.48 eV for Y on O (−), 15.64 eV for O on Y (−) and 16.28 eV for O on Sc (−). Around the Y vacancy (3−), its 8 nearest O (at first 2.31 to 2.49 Å away) move about 0.15 Å outwards.", "HSE06 often falls short in a gap this wide. DD-RSH-CAM, a hybrid whose exact exchange follows the crystal's screening in r²SCAN, puts the band edges 5.4 eV apart, by our DFT code and without spin–orbit coupling. In oxides that is often 0.5 eV or more too wide. With its edges in place of HSE06's, the same defects would give a p-type limit of 1.52 eV and an n-type limit of −0.41 eV. In our tests on four oxides and nitrides, published n-type limits lay within about 0.2 eV of DD-RSH-CAM's, and three p-type ones between the two hybrids'.", "O on Y (+), O on Sc (3+) and O on Sc (2+) are left out, since each doesn't hold that charge here, and takes electrons from the valence band or from distant atoms. Y on O (3−), Y on O (2−), Sc on O (3−) and Sc on O (2−) are left out, since each doesn't hold that charge here, and gives electrons to the conduction band or to distant atoms. Whether a defect holds a charge was tested only in PBEsol or r²SCAN, so a state that is left out might be held with the Fermi level between r²SCAN's band edge and HSE06's. The n-type limit lies beyond r²SCAN's own band edge, so such a state could pin the Fermi level sooner. A hole or an electron in a wide orbital that is made of a band's own states is taken to move with that band's edge from r²SCAN to HSE06. The formation energies above include that change, which is 0.37 eV for interstitial Sc (2+, spin 1/2), 0.37 eV for Y on O (+, spin 1), 0.37 eV for Y on O (2+, spin 1/2), 0.74 eV for Sc on O (+), 0.74 eV for Y on O (−) and 1.49 eV for Sc on O (−). Far inside a band, a charge state that wasn't calculated can form first. So may one that the defect doesn't hold at the band's edge. Such a limit can therefore be too hopeful, by up to about 1 eV."]}, "run_times": {"this_property": ["Our DFT code, r²SCAN single point (20 atoms, 48 k-points): 11 s on 4 vCPUs (Intel Xeon 6975P-C).", "Our DFT code, HSE06 single point (20 atoms, 30 k-points): 38 s on 16 vCPUs (Intel Xeon).", "Our DFT code, r²SCAN single point with band energies (20 atoms, 84 k-points, bands at 4 k-points): 5 s on 16 vCPUs (AMD EPYC).", "Our DFT code, r²SCAN DFPT Γ-point phonons, permittivity and Born charges with their ground state (20 atoms, 48 k-points, further k-points of its own for the field's response): 5 s on one H100 GPU.", "pydefect, finite-size charge corrections, 163 runs: 2 to 4 s each on 4 vCPUs, summing to 5.7 min.", "Our DFT code, r²SCAN DFPT permittivity and Born charges with their ground state (20 atoms, 48 k-points, further k-points of its own for the field's response): 3 s on one H100 GPU.", "Our DFT code, RPA@r²SCAN dielectric matrix at one q-point with its ground state (20 atoms, 3 k-points, 960 empty bands, 150 eV screening cutoff): 13 s on 16 vCPUs (AMD EPYC).", "Our DFT code, DD-RSH-CAM single point (20 atoms, 30 k-points): 44 s on 16 vCPUs (AMD EPYC).", "Its runs, timed or not, include those on the perfect crystal, and any on an element, but not those behind its hull of competing phases."]}}